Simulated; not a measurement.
{"formula": "CsCl", "space_group": "Pm-3m", "property": "sound speeds, the Debye temperature, and rough estimates of the thermal conductivity", "method": {"name": "Christoffel's equation for sound, starting from the crystal as relaxed in optB86b-vdW", "program": "VASP 6.6.1", "run_in": "optB86b-vdW", "by_quantity": ["Debye temperature, longitudinal speed of sound, transverse speed of sound: optB86b-vdW, from the elastic constants"], "in_general": "The elastic constants, from strained cells in the ground state's own method, give the speeds and the Debye temperature. Cahill's model gives the conductivity of a glass, and Slack's formula a rough one for the crystal, with no scattering calculated and the anharmonicity guessed from Poisson's ratio. In our test on 51 measured crystals, with r²SCAN's elastic constants, Slack's was typically off by a factor of 2.6, either way. The ground state's own program gives the stresses. Our own scripts fit the elastic constants to them, and apply the published formulas."}, "structure": {"cell": {"a": 4.089}, "sites": [["Cs", "1a", 0, 0, 0], ["Cl", "1b", 0.5, 0.5, 0.5]], "relaxed_in": "optB86b-vdW", "starting_structure": "a measured one from the Crystallography Open Database"}, "values": {"longitudinal_sound_speed_of_a_polycrystal_in_km/s": 2.96, "shear_sound_speed_of_a_polycrystal_in_km/s": 1.72, "Debye_mean_of_the_sound_speeds_in_km/s": 1.91, "highest_sound_speed_in_any_direction_in_km/s": 3.08, "lowest_sound_speed_in_any_direction_in_km/s": 1.62, "acoustic_impedance_of_a_polycrystal_in_MRayl": 12.1, "Debye_temperature_from_the_elastic_constants_in_K": 175, "least_lattice_thermal_conductivity_at_300_K_by_Cahill's_model_in_W/(m_K)": 0.33, "lattice_thermal_conductivity_at_300_K_by_Slack's_formula_in_W/(m_K)": 4.5}, "notes_on_the_results": {"notes": ["Sound, from the elastic constants by VASP's optB86b-vdW: in a polycrystal 2.96 km/s lengthwise and 1.72 in shear, from a bulk modulus of 19.7 GPa, a shear modulus of 12.1 GPa and a density of 4.09 g/cm³. Its acoustic impedance is 12.1 MRayl.", "The three waves' speeds in km/s are 3.08, 1.62 and 1.62 along a. Over all directions they range from 1.62 to 3.08.", "Debye temperature: 175 K, from a mean speed of 1.91 km/s, which is over the single crystal's directions and weights the slowest waves most.", "Cahill's model gives 0.33 W/(m K) at 300 K for the conductivity that its lattice would have as a glass, which is roughly the least that it could have.", "Slack's formula gives 4.5 W/(m K) at 300 K, for 2 atoms in the primitive cell and a Grüneisen parameter of 1.48, which is only guessed from Poisson's ratio, 0.25. No scattering of phonons was calculated."]}, "run_times": {"this_calculation": ["The learned potential PET-OMat, finite-difference Hessian to precondition DFT's relaxation, 2 runs (2 atoms): 1 s each on 4 vCPUs (AMD EPYC).", "VASP, optB86b-vdW relaxation in a fixed cell for the elastic constants, 2 runs (2 atoms, 256 k-points, 1 step): 21 to 40 s each on 16 vCPUs (AMD EPYC).", "Together these used 16 vCPU-minutes."]}}